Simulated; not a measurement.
{"formula": "ZnInAlSe4", "space_group": "I-4", "property": "lattice thermal conductivity", "of": {"temperature_K": 600}, "method": {"name": "the phonons' Boltzmann equation with three-phonon, four-phonon and isotope scattering, and wave-like tunnelling between branches, on forces from r²SCAN+rVV10", "program": "The DFT code, phono3py 4.13 and FourPhonon 1.3, with our own scripts for the force constants", "known_error": "In our test of r²SCAN near 300 K on 44 crystals that are bonded in three dimensions, it lay typically 13% above single crystals' measured values and 50% above polycrystals', and one in ten was off by a factor of 2."}, "notes": ["In and Al are ordered here on sites with like surroundings, over which a real sample may mix them at random. The conductivity is the ordered model's. Scattering by disorder is left out, so the disordered alloy's may be several times lower, above all where it mixes unlike masses.", "The conductivity is a mean over directions, for the perfect lattice as it is at 0 K, whether or not that survives to this temperature.", "The force constants were fitted to the forces in 206 randomly displaced supercells, with Born charges found by perturbation theory with r²SCAN.", "The strongest bonds set the cubic forces' share, which says little of a loosely held atom.", "The carriers' medians are weighted by the heat that each mode carries, and that of the free path needn't be the product of the other two. These medians follow whichever modes still carry the heat, so more scattering can raise them.", "Branches are counted from the lowest at each wavevector.", "The phonons' mesh has 1,694 wavevectors, and a listed mode's share of the heat is that of all its equivalent wavevectors together. The modes nearest Γ also stand for the longer waves that the mesh misses, so their shares, and those of the lowest frequencies, depend on the mesh. The four-phonon rates are sampled at random, so the lifetime and share of a mode that is scattered mostly that way can be far off.", "Tunnelling between branches is in the conductivity, and is left out of the shares of the heat and of the medians.", "Wavevectors q are in the reciprocal axes of the conventional cell.", "The remaining notes are on the crystal's structure and ground state.", "The gap in r²SCAN+rVV10 is typically 20 to 30% too narrow, by our tests."], "values": {"conductivity_W_per_m_K": 3.0, "conductivity_by_axis_W_per_m_K": {"a": 2.8, "b": 2.8, "c": 3.4}, "isotopically_pure_conductivity_W_per_m_K": 3.1, "conductivity_in_100_nm_grains_W_per_m_K": 2.0, "conductivity_by_axis_within_one_100_nm_grain_W_per_m_K": {"a": 1.8, "b": 1.8, "c": 2.2}, "frequency_below_which_heat_is_carried_in_100_nm_grains_cm-1": {"50%": 43, "90%": 80}, "percent_of_heat_by_the_lowest_three_branches_in_100_nm_grains": 84, "lattice_thermal_diffusivity_mm2_per_s": 1.9, "isochoric_heat_capacity_MJ_per_m3_K": 1.6, "heat_carriers": {"median_free_path_nm": 43, "median_speed_km_per_s": 2.1, "median_lifetime_ps": 20, "percent_of_heat_capacity_that_carries_half_the_heat": 0.98}, "frequency_below_which_heat_is_carried_cm-1": {"50%": 36, "90%": 65}, "percent_of_heat_by_frequency_cm-1": {"0 to 20": 21, "20 to 30": 17, "30 to 40": 19, "40 to 50": 19, "50 to 60": 11, "60 to 70": 4, "70 to 80": 2, "80 to 90": 2, "over 90": 4}, "percent_of_heat_by_branch": {"1": 34, "2": 30, "3": 26, "4": 2, "5": 1, "6": 1, "7 to 21": 6}, "modes_that_carry_the_most_heat": [{"branch": 3, "at": "q = (1/11, 0, 0)", "equivalent_wavevectors": 4, "frequency_cm-1": 19, "speed_km_per_s": 3.5, "lifetime_ps": 69, "percent_of_heat": 3.1}, {"branch": 3, "at": "q = (1/11, 0, 1/7)", "equivalent_wavevectors": 8, "frequency_cm-1": 27, "speed_km_per_s": 3.8, "lifetime_ps": 35, "percent_of_heat": 3.1}, {"branch": 1, "at": "q = (1/11, 0, 0)", "equivalent_wavevectors": 4, "frequency_cm-1": 12, "speed_km_per_s": 2.2, "lifetime_ps": 130, "percent_of_heat": 2.5}, {"branch": 1, "at": "q = (1/11, 0, 1/7)", "equivalent_wavevectors": 8, "frequency_cm-1": 11, "speed_km_per_s": 1.7, "lifetime_ps": 130, "percent_of_heat": 2.3}, {"branch": 2, "at": "q = (1/11, 0, 0)", "equivalent_wavevectors": 4, "frequency_cm-1": 14, "speed_km_per_s": 2.5, "lifetime_ps": 85, "percent_of_heat": 2.1}, {"branch": 3, "at": "q = (0, 0, 1/7)", "equivalent_wavevectors": 2, "frequency_cm-1": 15, "speed_km_per_s": 3.5, "lifetime_ps": 100, "percent_of_heat": 1.8}, {"branch": 2, "at": "q = (1/11, 1/11, 1/7)", "equivalent_wavevectors": 8, "frequency_cm-1": 17, "speed_km_per_s": 2.1, "lifetime_ps": 75, "percent_of_heat": 1.8}, {"branch": 2, "at": "q = (1/11, 0, 1/7)", "equivalent_wavevectors": 8, "frequency_cm-1": 18, "speed_km_per_s": 2.6, "lifetime_ps": 43, "percent_of_heat": 1.8}], "heat_capacity_weighted_anharmonic_linewidth_percent_of_frequency": 2.3, "cubic_forces_at_classical_thermal_displacements_percent_of_harmonic": 26, "four_phonon_percent_of_heat_carrying_phonons_scattering": 16, "tunnelling_percent_of_conductivity": 4}, "structure": {"cell": {"a": 5.711, "c": 10.931}, "sites": [["Zn", "2a", 0, 0, 0], ["In", "2b", 0, 0, 0.5], ["Al", "2c", 0, 0.5, 0.25], ["Se", "8g", 0.2337, 0.2449, 0.8614]], "relaxed_in": "r²SCAN+rVV10", "starting_structure": "a calculated one, made by putting other elements into a structure from the Materials Project or the Crystallography Open Database and relaxing it with the learned potential PET-OMat"}, "ground_state": {"method": "r²SCAN+rVV10", "program": "dft", "energy_above_hull_meV_per_atom": 0, "magnetic_order": "none"}, "notes_on_the_results": {"notes": ["The conductivity would be 21% higher without four-phonon scattering, and 1% lower in the relaxation-time approximation.", "Our own correction for the longest sound waves, which phono3py's mesh samples poorly, gives 10% of the conductivity.", "The grains' walls are taken to scatter every phonon. The conductivity in grains includes 0.11 W/(m K) of tunnelling, which was calculated again with the walls' scattering added to the modes' widths. The values by axis within one grain include tunnelling.", "Tunnelling isn't calculated again for the mean values without four-phonon scattering and with one isotope of each element, but is held at 0.11 W/(m K).", "By the fitted force constants, the lowest optical mode at Γ is 75 cm⁻¹, moving the atoms mostly perpendicular to c, with 66% of its kinetic energy on Se, 21% on In and 11% on Zn; and the lowest mode of the waves that double the cell, at q = (1/2, 1/2, 0), is 43 cm⁻¹, with 54% of its kinetic energy on Se, 27% on In and 13% on Zn. A mode can be low because its atoms are heavy, so these shares needn't show which atom is held most loosely.", "A separate calculation of its harmonic spectrum, by frozen waves, found no imaginary mode at its own wavevectors."]}, "run_times": {"this_property": ["Drawing of randomly displaced supercells: 1 s on 4 vCPUs (Intel Xeon).", "r²SCAN+rVV10 single point, 140 runs: from 7 s (35 atoms, 6 k-points) to 17 s (35 atoms, 12 k-points) on 16 vCPUs (AMD EPYC), summing to 25 min.", "r²SCAN+rVV10 single point, 70 runs: from 12 s (21 atoms, 9 k-points) to 26 s (28 atoms, 9 k-points) on 4 vCPUs (AMD EPYC), summing to 21 min.", "r²SCAN DFPT permittivity and Born charges with their ground state (7 atoms, 75 k-points, 7×7×7 k-mesh for the density and further k-points of its own for the field's response): 2.1 min on 4 vCPUs (Intel Xeon 6975P-C).", "phono3py and FourPhonon, phonon Boltzmann transport with three-phonon scattering and randomly sampled four-phonon processes, after a fit of force constants to given forces (7 atoms, 1,694 three-phonon q-points): 4.8 min on 16 vCPUs (AMD EPYC).", "Together these used 9.5 vCPU-hours."]}}